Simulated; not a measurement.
{"formula": "FeIrZn", "space_group": "Imm2", "property": "plasma frequency and Fermi velocity", "method": {"name": "r²SCAN", "program": "The DFT code and BoltzTraP2 26.3.1", "known_error": "In our tests on 28 metals, its plasma frequencies missed the measured ones by 13% in the median and were mostly too high, most of all in the magnets Fe and FeSn, at 1.7 and 2.6 times the measured."}, "notes": ["BoltzTraP2 interpolated the bands from 795 irreducible k-points. The sums over the Fermi surface are at 300 K, without spin–orbit coupling. The plasma frequency is Drude's, unscreened. All electrons are taken to have one mean free path λ, which isn't calculated. Correlations that make electrons heavier are left out.", "These are the figures of the magnetic order that is given, and can change much with that order.", "The remaining notes are on the crystal's structure and ground state.", "r²SCAN puts the magnetic metals Cr, Fe and Co too low in energy beside many of their compounds, so one that has been made can seem unstable, most of all where that element is among its competing phases.", "r²SCAN can give a metal moments that are too large, or that the real one lacks, and can choose the wrong order."], "values": {"plasma_frequency_eV": 5.27, "rms_fermi_velocity_1e5_m_per_s": 4.86, "resistivity_times_mean_free_path_1e-16_ohm_m2": 10.6, "lowest_plasma_frequency_eV": 5.07, "highest_plasma_frequency_eV": 5.37, "resistivity_times_mean_free_path_along_best_axis_1e-16_ohm_m2": 9.57, "resistivity_times_mean_free_path_along_worst_axis_1e-16_ohm_m2": 12.3, "spin_polarisation_of_current_percent": 52}, "structure": {"cell": {"a": 2.821, "b": 3.619, "c": 7.91}, "sites": [["Fe", "2a", 0, 0, 0], ["Ir", "2a", 0, 0, 0.3377], ["Zn", "2a", 0, 0, 0.6714]], "relaxed_in": "r²SCAN", "starting_structure": "a calculated one from the Alexandria database"}, "ground_state": {"method": "r²SCAN", "program": "dft", "energy_above_hull_meV_per_atom": 94, "magnetic_order": "ferromagnetic"}, "notes_on_the_results": {"notes": ["The plasma frequency is 5.37 eV along b, 5.35 along c and 5.07 along a, with a root mean square of 5.27.", "The resistivity times λ is 9.57 × 10⁻¹⁶ Ω m² along a, 10.3 along b and 12.3 along c, with a harmonic mean of 10.6.", "The mean plasma frequency is 4.58 eV for the majority spin and 2.59 eV for the minority spin, which add in squares. In these sums the two spins have 0.16 and 0.44 states per eV and atom, with root-mean-square velocities of 8.22 and 2.79 × 10⁵ m/s. With one relaxation time, the current's spin polarisation is 52%, in favour of the majority spin."]}, "run_times": {"this_property": ["r²SCAN single point with band energies, 3 runs (3 atoms, 6,400 k-points, spin-polarised): from 42 s (bands at 308 k-points) to 45 s (bands at 320 k-points) on 16 vCPUs (Intel Xeon), summing to 2.1 min.", "BoltzTraP2, band interpolation and Boltzmann transport, 2 runs (3 atoms, 7 bands): 20 s (308 irreducible k-points) and 25 s (795 irreducible k-points) on 4 vCPUs (AMD EPYC).", "Together these used 37 vCPU-minutes."]}}